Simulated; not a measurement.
{"formula": "U2ReSi3", "space_group": "P6_3/mmc", "property": "optical response and colour of a metal", "method": {"name": "r²SCAN", "program": "dft", "known_error": "In our tests on 21 metals, its reflectance near 633 nm missed the measured one by 4 percentage points in the median, but by 19 to 28 in copper, TiN and AuAl₂, and in an earlier test by 38 in VN."}, "notes": ["The spectrum is that of independent particles, without local fields or spin–orbit coupling. The free electrons' damping isn't calculated, but taken as 0.1 eV. The transitions between bands are smeared by 0.1 eV, and their lifetimes, which would smooth peaks and dips, are left out.", "A reflectance is a flat surface's at normal incidence, and the colour is that of its mirror reflection in daylight. They and ε are means over polarisations. The film is free-standing and has that mean ε, and the sunlight is AM1.5G. The sphere is far smaller than the wavelength, and a value for a range is a mean over photon energy.", "These are the figures of the magnetic order that is given, and can change much with that order. The plasma energy and colour can be far off if the moments are false. Correlation, which makes the electrons of a narrow f band heavier, is left out, so the real plasma energies are probably lower. r²SCAN misplaces the f levels of uranium, so the transitions from or to them are unreliable.", "The lowest plasmon is taken as the first energy at which ε₁ rises through zero with an ε₂ under 2, or under 5 if that zero is sharp. The strongest peak of energy loss can lie far higher. Over 8 eV ε₁ often grazes zero, so the plasmon can be many eV wide, and another zero could have counted. Its energy hasn't been tested against measurement.", "The remaining notes are on the crystal's structure and ground state.", "A partly filled 5f shell has several states in r²SCAN, and a calculation can end in one that is up to 0.1 eV per atom above the lowest, with another gap and another ranking of the magnetic orders. In our tests, r²SCAN's volumes for metals with moments on uranium ran from 4% too small to 7% too large.", "DFT can miss strong correlation in the 5f bands of uranium, so the real states at the Fermi level may be quite different.", "r²SCAN can give a metal moments that are too large, or that the real one lacks, and can choose the wrong order."], "caution": "The crystal's structure or ground state is in some doubt; see the notes after the results.", "structure": {"cell": {"a": 5.366, "c": 8.05}, "sites": [["U", "4f", "1/3", "2/3", 0.0927], ["Re", "2a", 0, 0, 0], ["Si", "6h", 0.8315, 0.663, 0.25]], "relaxed_in": "r²SCAN", "starting_structure": "a calculated one from the Alexandria database"}, "values": {"unscreened_plasma_energy_of_free_electrons_eV": 1.86, "least_unscreened_plasma_energy_over_polarisations_eV": 1.63, "polarisation_of_plasmon_and_onset": "across c", "lowest_plasmon_eV": 17.23, "interband_onset_eV": null, "reflectance_percent": {"450 nm": 51, "550 nm": 54, "633 nm": 55, "650 nm": 56}, "permittivity_at_633_nm": {"ε1": 3.4, "ε2": 25}, "interband_ε2": {"0.5 eV": 54, "0.75 eV": 43, "1 eV": 40, "1.25 eV": 37, "1.5 eV": 42, "2 eV": 24, "3 eV": 18, "5 eV": 13}, "colour_CIELAB": {"L*": 78, "a*": 0, "b*": 2, "C*": 2}, "sunlight_absorbed_by_an_opaque_piece_percent": 43, "daylight_through_a_10_nm_film_percent": 19, "width_of_hyperbolic_range_eV": 0.0, "absorption_of_a_small_sphere_in_water_um2_per_um3": {"400 to 700 nm": 11, "700 to 1350 nm": 3.5}, "mean_interband_ε2_from_800_to_2500_nm": 41}, "ground_state": {"method": "r²SCAN", "program": "dft", "energy_above_hull_meV_per_atom": 33, "magnetic_order": "ferromagnetic"}, "notes_on_the_results": {"notes": ["The free electrons' plasma energy is 1.86 eV (2.0 across c and 1.6 along c). The plasmon is given for light polarised across c, where the crystal conducts best. That polarisation's ε₁ first rises through zero at 0.54 eV, but with an ε₂ of 53 that is too damped to count as a plasmon. The lowest zero that is sharp, or has little loss, is the plasmon at 17.23 eV.", "For light polarised across c, the ε₂ of the transitions between bands is already over 1 at 0.3 eV, the lowest energy that is looked at, so no onset is given. A clear window, in which it stays under 1 just above the plasmon, is looked for only where the plasmon lies under 5 eV.", "At 633 nm, depending on the polarisation, it reflects 52% across c and 60% along c, a contrast of 7 points by the unrounded values.", "The absorption of a small sphere of it in water has no strong, clear peak between 0.5 and 5 eV, but rises to 36 μm² per μm³ by 5 eV. The sphere's plasmon needs ε₁ near −3.5 and a small ε₂.", "From 3.16 eV to 3.74 eV, ε₁ is negative for one polarisation and positive for another, and that is the widest of several such stretches. But to count as hyperbolic it has to be larger in size than ε₂ in both, and no such range is 0.05 eV wide. Within that stretch it comes nearest at 3.48 eV, where ε is 2.5 + 15i across c and −1.6 + 16i along c.", "The remaining notes are on the crystal's structure and ground state.", "The ground state's moments on uranium are the spins alone, without the orbital moments that spin–orbit coupling brings. The real moments on uranium, and their order, may be quite different, and in many such metals they vanish.", "Spin–orbit coupling takes the ground state's density of states at the Fermi level from 1.05 to 1.27 per eV per atom. So large a change may come from a sharp peak, and is then unreliable."]}, "run_times": {"this_property": ["r²SCAN single point with independent-particle optics (12 atoms, 864 k-points, 118 empty bands, k·p interpolation between the k-points, spin-polarised): 26 min on 16 vCPUs (Intel Xeon)."]}}